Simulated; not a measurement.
{"formula": "V6Cr5Ru", "space_group": "Immm", "property": "electric field gradients and quadrupole couplings", "method": {"name": "r²SCAN", "program": "dft", "known_error": "In our tests on 74 crystals, none a known magnet or with a U, 83 quadrupole couplings lay typically 10% from the measured ones, but small ones can be far off, and in four salts with nearly degenerate d orbitals Fe's Mössbauer splittings were mostly 1.6 to 3 times too large."}, "notes": ["The gradients are for atoms at rest. Vzz is the tensor's principal value of largest size. A coupling is the size of eQVzz/h, for the isotope's tabulated quadrupole moment Q (Stone, IAEA, INDC(NDS)-0833, 2021). A site's number counts its element's sites in the structure's order.", "The gradients are those of the magnetic state, whose order, uneven filling of the orbitals or slight distortion can give a site a gradient or an asymmetry that the structure's symmetry forbids. Where it makes a site's atoms differ, the largest is given. An NQR line leaves out the hyperfine field of that order, which would split it.", "The remaining notes are on the crystal's structure and ground state.", "r²SCAN puts the magnetic metals Cr, Fe and Co too low in energy beside many of their compounds, so one that has been made can seem unstable, most of all where that element is among its competing phases.", "r²SCAN can give a metal moments that are too large, or that the real one lacks, and can choose the wrong order."], "caution": "Some of these results are doubtful; see the notes after them.", "structure": {"cell": {"a": 4.176, "b": 5.904, "c": 12.484}, "sites": [["V", "4g", 0, 0.2463, 0], ["V", "8l", 0, 0.2515, 0.3321], ["Cr", "2b", 0, 0.5, 0.5], ["Cr", "4i", 0, 0, 0.1662], ["Cr", "4j", 0.5, 0, 0.3324], ["Ru", "2c", 0.5, 0.5, 0]], "relaxed_in": "r²SCAN", "starting_structure": "a calculated one from the Alexandria database"}, "values": {"sites": {"V1": {"Vzz_1e21_V_per_m2": 0.12, "asymmetry": 0.12, "Vzz_axis": "along b", "isotope": "51V", "quadrupole_coupling_size_MHz": 0.156, "highest_NQR_line_MHz": 0.033}, "V2": {"Vzz_1e21_V_per_m2": -0.19, "asymmetry": 0.01, "Vzz_axis": "towards a neighbouring Cr", "isotope": "51V", "quadrupole_coupling_size_MHz": 0.239, "highest_NQR_line_MHz": 0.051}, "Cr1": {"Vzz_1e21_V_per_m2": 1.52, "asymmetry": 0.04, "isotope": "53Cr", "quadrupole_coupling_size_MHz": 5.53, "highest_NQR_line_MHz": 2.76}, "Cr2": {"Vzz_1e21_V_per_m2": null}, "Cr3": {"Vzz_1e21_V_per_m2": -0.77, "asymmetry": 0.17, "isotope": "53Cr", "quadrupole_coupling_size_MHz": 2.8, "highest_NQR_line_MHz": 1.41}, "Ru": {"Vzz_1e21_V_per_m2": null}}}, "ground_state": {"method": "r²SCAN", "program": "dft", "energy_above_hull_meV_per_atom": 32, "magnetic_order": "ferrimagnetic"}, "notes_on_the_results": {"notes": ["In 10²¹ V/m², Vzz comes out as −0.18 (asymmetry 0.74) at Cr2 and +0.43 (asymmetry 0.22) at Ru. That isn't given as a value, since it changes much with the k-points.", "At V1, a coarser mesh of k-points changes the gradient by 10%.", "At V2, a coarser mesh of k-points changes the gradient by 11%.", "By Löwdin's projections, V1's d orbitals hold 3.91 electrons, and dxy + dx²−y² − (dxz + dyz)/2 − dz² is 0.00, with z along the axis of Vzz; V2's d orbitals hold 3.91 electrons, and dxy + dx²−y² − (dxz + dyz)/2 − dz² is +0.05, with z along the axis of Vzz. These counts move charge from anions to cations, so they compare only between sites with like neighbours, and to about 0.03 electron. A positive imbalance makes Vzz more positive, but uneven p orbitals, which aren't counted, often outweigh it.", "At Cr1 and Cr3, a coarser mesh of k-points may change the gradient by up to a quarter, or by 0.04 × 10²¹ V/m² where it is small."]}, "run_times": {"this_property": ["r²SCAN single point with electric field gradients, 2 runs (12 atoms, spin-polarised): 42 s (560 k-points) and 85 s (1,125 k-points) on 16 vCPUs (AMD EPYC).", "r²SCAN single point (12 atoms, 560 k-points, spin-polarised): 43 s on 16 vCPUs (AMD EPYC).", "Together these used 45 vCPU-minutes."]}}